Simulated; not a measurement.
{"step": "cyclo[CCH2CH2CHCHCH2CH2CH]* → cyclo[CCH2CH2CHCHCHCH2CH]* + H*", "face": "Rh(211)", "about": "Part of a network of reactions for the thermal atomic layer deposition of Rh on itself. The slab was cut from the crystal at rev-vdW-DF2's lattice (a = 3.811 Å), and is 8.4 Å thick, with its lowest 50% of atoms held. It has (111) terraces three atoms wide, between (100) steps. In rev-vdW-DF2's tests of this slab with Cl, CO and an adatom, a finer k-mesh than the energies' moved an energy of adsorption by up to 0.02 eV (1.3%), a wider cell (where the site was the same) by 0.006 eV (0.4%), and more held layers by 0.03 eV (1.7%), where the percentages are of those energies' mean size. The clean slab has no moment in rev-vdW-DF2, but r²SCAN+rVV10 has a magnetic state that is 2 meV an atom lower, which isn't used.", "method": "Plane-wave PAW DFT in our DFT code. rev-vdW-DF2 made the structures and vibrations, from starts that learned potentials proposed, and r²SCAN+rVV10, optB88-vdW and RPBE are single points on those structures. optB88-vdW is close kin to rev-vdW-DF2, so their agreement shows little, and RPBE has no dispersion, so it binds large fragments too weakly. A star marks what is adsorbed. Each fragment is alone in its cell on a clean face, where a film that grows is crowded and rough. Energies are electronic, with no zero-point energy unless they say so. The slab is Rh72, with its lowest 36 atoms held, in a cell of 1.07 nm² by 25 Å, with a dipole correction. Its k-mesh is 2×2 shifted for structures and 3×3 for energies, which are extrapolated from a Gaussian smearing of 0.2 eV. Each energy had a search for lower electronic states. rev-vdW-DF2's also tested for a magnet, and the other methods have spin only where it found one. Wavenumbers are with the slab held still, so by the reduced mass the stretch of a bond to one of its atoms is too low, by up to about half where that atom is much the lighter. Reactants and products are each at their lowest found, and apart, from runs that aren't among those timed here. Atoms count as bonded within 1.22 times the sum of their covalent radii plus 0.1 Å, and hollows of different stacking aren't told apart.", "search": "The learned potential PET-MAD began 18 scans and 40 guesses with the bonds half made, and refined the lowest, which it also tried at 24 other places. Another learned potential climbed from 32 copies of the lowest tops. DFT tried 4 of the lowest paths, and a lower one may exist. Moves between sites and conformers are taken to be faster than the step. One calculator jumped between all these structures, which is the likely cause of any warning on its trajectory's energy.", "known_errors": ["Against 15 barriers of small molecules on Ru, Rh, Ir and NiAl, derived from measurements (three are those of functionals that match molecular beams, one of them RPBE), the mean absolute error was 0.41 eV (46% of the mean size) in rev-vdW-DF2, 0.50 (55%) in r²SCAN+rVV10, 0.35 (39%) in optB88-vdW and 0.16 (18%) in RPBE. On average rev-vdW-DF2 put the 7 from the gas 0.56 eV (77%) too low, the 5 splittings on the surface 0.29 eV (31%) too low and the 3 recombinations 0.28 eV (22%) too high. In rev-vdW-DF2, 29 differences between them of over 0.2 eV (0.87 on average) were 58% off, and 86% had the right sign. So rev-vdW-DF2 missed our pass mark (0.2 eV and 25%, with differences under 50% off and 85% right in sign). RPBE met it. Trends between faces are barely tested. No measured case had a halogen, a precursor or a large ligand, or was on Mo or a silicide.", "A random 162 steps were searched again on PET-MAD alone, about three times as hard and from another seed. In rev-vdW-DF2 its top was over 0.1 eV lower (about 14% of a typical barrier) in 24, and that much higher in 11. Only 10 of the lower ones were converged saddles that lead to the products, and those were at most 0.5 eV lower.", "As a test of the program alone, VASP made r²SCAN+rVV10 single points on the same structures for 1099 steps of smaller fragments without spin. Its barriers differed from our DFT code's by a mean 0.004 eV (0.6% of their mean size), and by at most 0.03."], "outcome": "The top is a saddle that was converged on DFT's forces, with a negative curvature along its mode. DFT relaxations from its two sides gave the structures before and after it. Those could stop at 0.05 eV/Å, so either may be a shelf and no true minimum.", "top_above_the_reactants_eV": {"rev-vdW-DF2": 0.43, "r²SCAN+rVV10": 0.47, "optB88-vdW": 0.49, "RPBE": 0.58, "range": "0.15 eV, 30% of their mean size (0.06 eV without RPBE)"}, "reaction_energy_eV": {"rev-vdW-DF2": -0.31, "r²SCAN+rVV10": -0.32, "optB88-vdW": -0.29, "RPBE": -0.15, "range": "0.17 eV, 64% of their mean size (0.03 eV without RPBE)", "signs": "agree"}, "rates": {"about": "By transition-state theory, at kT/h over the highest in free energy of the top and the two sides, with no tunnelling, diffusion or count of equivalent paths. Where two fragments meet, a constant is per site, and is to be multiplied by both coverages. The adsorbate's atoms vibrate harmonically on a rigid slab, with imaginary modes and those under 50 cm⁻¹ raised to that, which understates the entropy of what is loosely bound.", "°C": [200, 300, 400], "forward": {"rev-vdW-DF2_zero_point_change_to_the_top_eV": -0.13, "rev-vdW-DF2_prefactor_over_the_top_at_300_°C_per_s": "4.1e+12", "log10_rate_constant_per_s": {"rev-vdW-DF2": [9.3, 10.0, 10.4], "r²SCAN+rVV10": [9.0, 9.7, 10.2], "optB88-vdW": [8.8, 9.5, 10.0], "RPBE": [7.8, 8.7, 9.3], "range": [1.5, 1.3, 1.1], "range_without_RPBE": [0.5, 0.5, 0.4]}}, "backward": {"rev-vdW-DF2_zero_point_change_to_the_top_eV": 0.0, "rev-vdW-DF2_prefactor_over_the_top_at_300_°C_per_s": "6.8e+12", "log10_rate_constant_per_s": {"rev-vdW-DF2": [4.9, 6.3, 7.3], "r²SCAN+rVV10": [4.4, 5.9, 7.0], "optB88-vdW": [4.5, 6.0, 7.0], "RPBE": [5.0, 6.4, 7.4], "range": [0.6, 0.5, 0.4], "range_without_RPBE": [0.5, 0.4, 0.3]}}}, "in_rev-vdW-DF2": {"apart": {"cyclo[CCH2CH2CHCHCH2CH2CH]*": "C to 2 Rh (×3); H to 1 Rh (×2); C to 1 Rh", "cyclo[CCH2CH2CHCHCHCH2CH]*": "C to 2 Rh; C to 1 Rh (×4)", "H*": "H to 2 Rh"}, "along_the_path": {"before": {"eV_against_the_top_on_the_structures_mesh": -0.19, "parting_C7–H8_Å": 1.14, "bonded": "C to 2 Rh (×2); C to 1 Rh (×2)"}, "top": {"eV_against_the_top_on_the_structures_mesh": 0.0, "parting_C7–H8_Å": 1.46, "bonded": "C to 2 Rh; C to 1 Rh (×4); H to 1 Rh"}, "after": {"eV_against_the_top_on_the_structures_mesh": -0.58, "parting_C7–H8_Å": 2.46, "bonded": "C to 2 Rh (×2); C to 1 Rh (×3); H to 3 Rh"}}, "at_the_top": {"bonds_to_the_slab_Å": {"C1–Rh(s)": [2.03, 2.1], "C2–Rh(s)": [2.1], "C7–Rh(s)": [2.24], "H8–Rh(s)": [1.66], "C10–Rh(s)": [2.25], "C12–Rh(s)": [2.11]}, "own_bonds_Å": {"C1–C2": 1.48, "C2–C4": 1.53, "C4–C7": 1.53, "C7–C10": 1.47, "C10–C12": 1.46, "C12–C14": 1.53, "C1–C17": 1.51, "C14–C17": 1.54}, "bader_charge_e": -0.22, "bader_charges_e": {"C1": -0.19, "C2": -0.09, "C4": 0.05, "C7": -0.07, "C10": -0.11, "C12": -0.08, "C14": 0.05, "C17": 0.04}, "work_function_eV": {"clean": 5.15, "with_it": 4.1}, "d_band_centre_of_the_bonded_atoms_when_clean_eV": -1.73, "largest_move_of_a_slab_atom_Å": 0.13, "wavenumbers_cm-1": "792i 81 111 131 172 227 256 289 340 358 384 428 488 509 542 602 653 699 753 771 794 812 846 890 910 941 976 980 1008 1071 1092 1102 1154 1163 1172 1188 1221 1239 1279 1303 1317 1340 1369 1403 1408 1439 1786 2761 2869 2878 2906 2943 2951 2959 2973 2981 2999", "structure_Å": "C1 0.00 0.00 1.19; C2 -1.44 0.26 1.36; H3 -2.03 -0.67 1.47; C4 -1.92 1.29 2.40; H5 -3.02 1.27 2.39; H6 -1.62 0.94 3.41; C7 -1.48 2.74 2.24; H8 -2.48 3.32 1.34; H9 -1.95 3.39 3.00; C10 -0.10 3.13 1.94; H11 0.10 4.21 1.98; C12 1.08 2.29 2.04; H13 2.00 2.88 1.97; C14 1.16 1.15 3.06; H15 2.16 1.15 3.51; H16 0.44 1.32 3.87; C17 0.90 -0.22 2.39; H18 0.46 -0.96 3.09; H19 1.87 -0.66 2.06; Rh(s) 0.37 -0.89 -0.59; Rh(s) 0.74 1.62 0.07; Rh(s) -1.74 0.80 -0.65; Rh(s) -1.37 3.38 0.10"}}, "run_times": ["a search for a fragment's poses with the learned potential PET-MAD (91 atoms): 694 s on 16 vCPUs (AMD EPYC).", "a search for a step's saddles with the learned potential PET-MAD (91 atoms): 1,048 s on 16 vCPUs (AMD EPYC).", "rev-vdW-DF2 search for a saddle and its ends in our DFT code, with the learned potential PET-MAD choosing the steps, 2 runs (91 atoms): 584 to 2,050 s each on 16 vCPUs (AMD EPYC, Intel Xeon).", "rev-vdW-DF2 relaxation of a slab in our DFT code (72 atoms): 34 s on 16 vCPUs (AMD EPYC).", "rev-vdW-DF2 single point on a slab in our DFT code, with a search for lower electronic states, 3 runs (72 to 91 atoms): 25 to 1,080 s each on 16 vCPUs (AMD EPYC, Intel Xeon).", "r²SCAN+rVV10 single point on a slab in our DFT code, with a search for lower electronic states, 2 runs (72 to 91 atoms): 122 to 349 s each on 16 vCPUs (AMD EPYC, Intel Xeon).", "optB88-vdW single point on a slab in our DFT code, with a search for lower electronic states, 2 runs (72 to 91 atoms): 38 to 82 s each on 16 vCPUs (AMD EPYC, Intel Xeon).", "RPBE single point on a slab in our DFT code, with a search for lower electronic states, 2 runs (72 to 91 atoms): 29 to 57 s each on 16 vCPUs (AMD EPYC).", "searches for saddles and their ends with a learned potential, and not DFT (91 atoms): 29 s on one shared H100.", "rev-vdW-DF2 force constants of an adsorbate by finite differences in our DFT code, 4 runs (91 atoms): 424 to 1,169 s each on 16 vCPUs (AMD EPYC, Intel Xeon)."]}